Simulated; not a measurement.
{"formula": "CoSO4", "space_group": "Pnma", "property": "phonon spectrum", "method": {"name": "harmonic phonons by finite displacements in r²SCAN+U", "program": "The DFT code for the forces and phonopy 4.13 for the interpolation, with our own scripts for the force constants and sums", "known_error": "In our tests of r²SCAN on magnetic insulators, mostly with a U, the highest optical frequency at Γ, without any longitudinal shift, was typically 1% from the measured one and at worst 35% (17 crystals), and the entropy, which lacks the spins' part, up to 22% too low (4)."}, "notes": ["The force constants are from frozen waves at 10 distinct wavevectors, on a superlattice that is at least 16 Å across.", "The LO–TO splitting is from Born charges and ε∞ found by perturbation theory with PBEsol+U, on the crystal as relaxed in PBEsol+U, with a U of 3.32 eV on Co, so the longitudinal modes and the highest frequency are less sure than the rest.", "The optical frequencies at Γ are without the shift of the longitudinal modes.", "The sums over the modes are given whether or not the crystal survives to each temperature, and leave out anharmonicity, thermal expansion and the spins' part.", "An instability between the calculated wavevectors could be missed, as could a weak one to a uniform strain.", "The Debye temperature is that of a Debye spectrum with the same mean frequency, and can lie far from the usual one, which rests on the sound waves.", "The dispersion's lines are in the reciprocal axes of the conventional cell, and run from Γ up to the wave that doubles the primitive cell. A point with * is interpolated, which is least sure for the lowest branches, and can make a real mode imaginary. At ζ = 0 the longitudinal modes have their shift for that direction.", "Wavevectors q are in the reciprocal axes of the conventional cell.", "The remaining notes are on the crystal's structure and ground state.", "In our tests on oxides, the gap in r²SCAN with a U missed measured ones by 0.5 eV on average, and was about as often too wide as too narrow.", "r²SCAN+U can choose the wrong magnetic order, or give one to a crystal that really has none."], "values": {"has_imaginary_modes": false, "highest_frequency_cm-1": 1235, "optical_frequencies_at_gamma_cm-1": [76, 86, 96, 114, 125, 129, 141, 146, 159, 159, 161, 162, 177, 182, 189, 191, 193, 195, 223, 229, 233, 234, 235, 235, 252, 256, 257, 277, 313, 327, 334, 336, 352, 435, 461, 462, 466, 494, 495, 501, 506, 580, 585, 587, 588, 593, 597, 605, 606, 674, 682, 686, 695, 969, 973, 976, 979, 1015, 1029, 1053, 1086, 1087, 1098, 1120, 1151, 1174, 1179, 1184, 1216], "highest_longitudinal_frequency_at_gamma_cm-1": 1235, "frequencies_at_zone_boundary_cm-1": {"q = (1/2, 0, 0)": [57, 57, 65, 65, 97, 97, 128, 128, 153, 153, 155, 155, 157, 157, 173, 173, 183, 183, 192, 192, 198, 198, 207, 207, 225, 225, 262, 262, 267, 267, 310, 310, 336, 336, 342, 342, 448, 448, 467, 467, 494, 494, 504, 504, 583, 583, 588, 588, 599, 599, 606, 606, 678, 678, 691, 691, 972, 972, 988, 988, 1033, 1033, 1087, 1087, 1097, 1097, 1159, 1159, 1180, 1180, 1204, 1204], "q = (1/2, 0, 1/2)": [79, 79, 86, 86, 112, 112, 133, 133, 154, 154, 156, 156, 164, 164, 175, 175, 185, 185, 193, 193, 196, 196, 214, 214, 247, 247, 257, 257, 258, 258, 272, 272, 307, 307, 338, 338, 454, 454, 475, 475, 492, 492, 509, 509, 580, 580, 589, 589, 598, 598, 605, 605, 679, 679, 695, 695, 969, 969, 980, 980, 1033, 1033, 1046, 1046, 1133, 1133, 1171, 1171, 1185, 1185, 1208, 1208], "q = (0, 1/2, 0)": [82, 82, 86, 86, 96, 96, 122, 122, 123, 123, 133, 133, 147, 147, 168, 168, 175, 175, 198, 198, 210, 210, 226, 226, 238, 238, 256, 256, 271, 271, 280, 280, 330, 330, 363, 363, 450, 450, 462, 462, 495, 495, 504, 504, 584, 584, 587, 587, 595, 595, 602, 602, 688, 688, 697, 697, 974, 974, 977, 977, 1020, 1020, 1075, 1075, 1101, 1101, 1107, 1107, 1200, 1200, 1232, 1232], "q = (0, 0, 1/2)": [86, 86, 110, 110, 110, 110, 149, 149, 149, 149, 150, 150, 165, 165, 171, 171, 193, 193, 201, 201, 201, 201, 203, 203, 237, 237, 238, 238, 255, 255, 292, 292, 307, 307, 330, 330, 454, 454, 473, 473, 495, 495, 508, 508, 587, 587, 588, 588, 597, 597, 601, 601, 681, 681, 693, 693, 968, 968, 985, 985, 1029, 1029, 1050, 1050, 1129, 1129, 1171, 1171, 1185, 1185, 1209, 1209], "q = (1/2, 1/2, 0)": [87, 87, 87, 87, 104, 104, 104, 104, 126, 126, 126, 126, 170, 170, 170, 170, 193, 193, 193, 193, 218, 218, 218, 218, 236, 236, 236, 236, 282, 282, 282, 282, 339, 339, 339, 339, 456, 456, 456, 456, 501, 501, 501, 501, 585, 585, 585, 585, 599, 599, 599, 599, 691, 691, 691, 691, 979, 979, 979, 979, 1052, 1052, 1052, 1052, 1103, 1103, 1103, 1103, 1215, 1215, 1215, 1215], "q = (1/2, 1/2, 1/2)": [89, 89, 89, 89, 136, 136, 136, 136, 141, 141, 141, 141, 166, 166, 166, 166, 197, 197, 197, 197, 206, 206, 206, 206, 239, 239, 239, 239, 269, 269, 269, 269, 321, 321, 321, 321, 463, 463, 463, 463, 505, 505, 505, 505, 585, 585, 585, 585, 599, 599, 599, 599, 688, 688, 688, 688, 974, 974, 974, 974, 1040, 1040, 1040, 1040, 1145, 1145, 1145, 1145, 1200, 1200, 1200, 1200], "q = (0, 1/2, 1/2)": [95, 95, 115, 115, 120, 120, 125, 125, 152, 152, 159, 159, 165, 165, 171, 171, 177, 177, 185, 185, 200, 200, 216, 216, 235, 235, 244, 244, 257, 257, 276, 276, 322, 322, 324, 324, 458, 458, 467, 467, 500, 500, 508, 508, 587, 587, 587, 587, 596, 596, 598, 598, 685, 685, 691, 691, 967, 967, 984, 984, 1028, 1028, 1050, 1050, 1146, 1146, 1149, 1149, 1186, 1186, 1209, 1209]}, "dispersion_cm-1": {"(ζ, 0, 0)": {"ζ = 0": [0, 0, 0, 76, 87, 96, 114, 125, 129, 146, 159, 159, 161, 162, 173, 177, 182, 189, 191, 193, 195, 223, 233, 234, 235, 235, 235, 252, 257, 270, 277, 327, 334, 336, 341, 352, 435, 461, 466, 467, 494, 495, 501, 506, 580, 585, 587, 589, 593, 604, 605, 606, 674, 682, 686, 695, 969, 973, 979, 993, 1015, 1053, 1086, 1087, 1094, 1098, 1151, 1174, 1176, 1179, 1184, 1216], "ζ = 1/4*": [33, 34, 67, 71, 83, 96, 104, 136, 140, 149, 158, 162, 162, 165, 169, 175, 180, 184, 190, 198, 199, 213, 214, 217, 218, 233, 251, 265, 267, 267, 285, 329, 330, 337, 340, 348, 439, 456, 467, 467, 492, 498, 500, 506, 581, 585, 587, 589, 595, 603, 605, 606, 675, 681, 688, 694, 971, 972, 982, 992, 1019, 1047, 1087, 1087, 1095, 1097, 1153, 1167, 1178, 1180, 1193, 1213], "ζ = 1/2": [57, 57, 65, 65, 97, 97, 128, 128, 153, 153, 155, 155, 157, 157, 173, 173, 183, 183, 192, 192, 198, 198, 207, 207, 225, 225, 262, 262, 267, 267, 310, 310, 336, 336, 342, 342, 448, 448, 467, 467, 494, 494, 504, 504, 583, 583, 588, 588, 599, 599, 606, 606, 678, 678, 691, 691, 972, 972, 988, 988, 1033, 1033, 1087, 1087, 1097, 1097, 1159, 1159, 1180, 1180, 1204, 1204]}, "(0, ζ, 0)": {"ζ = 0": [0, 0, 0, 76, 87, 100, 114, 125, 129, 141, 146, 159, 159, 161, 164, 177, 182, 191, 193, 195, 206, 223, 229, 233, 234, 235, 245, 252, 256, 257, 277, 313, 327, 334, 336, 381, 435, 461, 462, 466, 494, 496, 501, 506, 580, 585, 587, 588, 593, 597, 605, 606, 674, 686, 695, 704, 969, 973, 976, 979, 1015, 1029, 1053, 1086, 1087, 1098, 1120, 1174, 1179, 1184, 1216, 1235], "ζ = 1/4*": [40, 44, 71, 80, 95, 99, 112, 128, 133, 136, 139, 141, 153, 153, 155, 175, 178, 187, 194, 203, 215, 217, 224, 225, 228, 242, 251, 258, 262, 262, 274, 300, 326, 335, 347, 375, 440, 459, 460, 465, 494, 495, 502, 505, 581, 586, 587, 587, 593, 597, 602, 604, 678, 690, 695, 702, 971, 974, 976, 979, 1016, 1026, 1059, 1084, 1091, 1100, 1113, 1138, 1191, 1198, 1223, 1235], "ζ = 1/2": [82, 82, 86, 86, 96, 96, 122, 122, 123, 123, 133, 133, 147, 147, 168, 168, 175, 175, 198, 198, 210, 210, 226, 226, 238, 238, 256, 256, 271, 271, 280, 280, 330, 330, 363, 363, 450, 450, 462, 462, 495, 495, 504, 504, 584, 584, 587, 587, 595, 595, 602, 602, 688, 688, 697, 697, 974, 974, 977, 977, 1020, 1020, 1075, 1075, 1101, 1101, 1107, 1107, 1200, 1200, 1232, 1232]}, "(0, 0, ζ)": {"ζ = 0": [0, 0, 0, 76, 87, 96, 114, 125, 133, 141, 146, 159, 159, 161, 162, 182, 185, 189, 193, 195, 217, 223, 229, 233, 234, 235, 242, 252, 256, 257, 277, 313, 334, 336, 347, 352, 435, 461, 462, 472, 494, 495, 501, 506, 580, 585, 588, 593, 597, 600, 605, 606, 674, 682, 686, 695, 969, 976, 978, 979, 1015, 1029, 1058, 1086, 1087, 1120, 1151, 1174, 1179, 1184, 1215, 1216], "ζ = 1/4*": [52, 61, 87, 93, 97, 116, 119, 125, 136, 146, 146, 162, 162, 165, 174, 179, 181, 184, 198, 203, 218, 220, 225, 226, 226, 232, 242, 245, 251, 253, 285, 301, 312, 324, 338, 342, 446, 456, 470, 471, 495, 495, 503, 507, 582, 587, 588, 594, 596, 598, 603, 604, 675, 684, 687, 695, 969, 973, 979, 983, 1020, 1030, 1051, 1075, 1111, 1119, 1159, 1174, 1183, 1194, 1204, 1215], "ζ = 1/2": [86, 86, 110, 110, 110, 110, 149, 149, 149, 149, 150, 150, 165, 165, 171, 171, 193, 193, 201, 201, 201, 201, 203, 203, 237, 237, 238, 238, 255, 255, 292, 292, 307, 307, 330, 330, 454, 454, 473, 473, 495, 495, 508, 508, 587, 587, 588, 588, 597, 597, 601, 601, 681, 681, 693, 693, 968, 968, 985, 985, 1029, 1029, 1050, 1050, 1129, 1129, 1171, 1171, 1185, 1185, 1209, 1209]}}, "density_of_states": {"bin_width_cm-1": 100, "percent_of_modes": [6, 22, 16, 6, 8, 12, 8, 0, 0, 6, 6, 8, 3]}, "mean_frequency_cm-1": 497, "mean_frequency_by_element_cm-1": {"Co": 190, "S": 691, "O": 525}, "debye_temperature_of_the_mean_frequency_K": 954, "widest_gap_cm-1": 263, "branch_groups": [{"branches": 36, "range_cm-1": [0, 381], "kinetic_energy_percent": {"O": 57, "Co": 32, "S": 11}}, {"branches": 4, "range_cm-1": [435, 475], "kinetic_energy_percent": {"O": 93}}, {"branches": 4, "range_cm-1": [492, 509], "kinetic_energy_percent": {"O": 97}}, {"branches": 8, "range_cm-1": [579, 607], "kinetic_energy_percent": {"O": 75, "S": 24}}, {"branches": 4, "range_cm-1": [673, 704], "kinetic_energy_percent": {"O": 78, "S": 20}}, {"branches": 4, "range_cm-1": [967, 993], "kinetic_energy_percent": {"O": 84, "S": 15}}, {"branches": 12, "range_cm-1": [1015, 1235], "kinetic_energy_percent": {"O": 62, "S": 38}}], "zero_point_energy_meV_per_atom": 92.5, "vibrational_free_energy_meV_per_atom": {"50 K": 92, "100 K": 91, "200 K": 83, "298 K": 69, "600 K": -6, "1000 K": -156}, "vibrational_entropy_J_per_K_mol_atoms": {"50 K": 1.0, "100 K": 4.2, "200 K": 11.1, "298 K": 16.8, "600 K": 30.1, "1000 K": 41.6}, "isochoric_heat_capacity_J_per_K_mol_atoms": {"50 K": 2.5, "100 K": 7.1, "200 K": 12.7, "298 K": 16.2, "600 K": 21.4, "1000 K": 23.5}, "isochoric_specific_heat_at_298_K_J_per_g_K": 0.626, "mean_on_site_force_constant_N_per_m": {"Co": 166, "S": 1222, "O": 371}, "rms_displacement_along_one_axis_at_298_K_Å": {"Co": 0.089, "S": 0.071, "O": 0.094}, "rms_displacement_along_one_axis_at_0_K_Å": {"Co": 0.044, "S": 0.04, "O": 0.058}, "rms_displacement_by_axis_at_298_K_Å": {"Co": {"a": 0.09, "b": 0.079, "c": 0.096}, "S": {"a": 0.067, "b": 0.076, "c": 0.07}, "O": {"a": 0.095, "b": 0.092, "c": 0.096}}}, "measured": ["Measured on CoSO4 (phase not stated): heat capacity 103 J/(mol K), or 17.2 J/(K·mol of atoms) (298 K).", "Measured on CoSO4 (Cmcm): heat capacity 103 J/(mol K), or 17.2 J/(K·mol of atoms) (298.15 K, low-temperature calorimetry by Weller).", "Measured on CoSO4 (Cmcm): heat capacity 103 J/(mol K) (298.15 K, low-temperature calorimetry by Weller).", "Measured on CoSO4 (orthorhombic): standard entropy 113.4 J/(mol K), or 18.9 J/(K·mol of atoms) (298 K).", "Measured on CoSO4 (orthorhombic): standard entropy 113.4 J/(mol K) (298 K).", "Measured on CoSO4 (phase not stated): standard entropy 118 J/(mol K), or 19.67 J/(K·mol of atoms) (298 K)."], "structure": {"cell": {"a": 8.637, "b": 6.693, "c": 4.745}, "sites": [["Co", "4a", 0, 0, 0], ["S", "4c", 0.1792, 0.25, 0.4784], ["O", "4c", 0.1259, 0.25, 0.7762], ["O", "4c", 0.3533, 0.25, 0.4621], ["O", "8d", 0.1259, 0.0665, 0.341]], "relaxed_in": "r²SCAN+U (U = 2.3 eV on Co)", "starting_structure": "a measured one from the Crystallography Open Database"}, "ground_state": {"method": "r²SCAN+U", "program": "dft", "energy_above_hull_meV_per_atom": 0, "magnetic_order": "antiferromagnetic"}, "notes_on_the_results": {"notes": ["The zone's boundary is listed only where a wave doubles the cell. The softest mode there has 44% of its kinetic energy on O, 37% on Co and 19% on S, and moves the atoms mostly along c. O moves furthest.", "The forces are those of its calculated antiferromagnetic order at 0 K."]}, "run_times": {"this_property": ["r²SCAN+U single point, 134 runs (spin-polarised): from 20 s (24 atoms, 64 k-points) to 3.6 min (96 atoms, 16 k-points) on 16 vCPUs (AMD EPYC), summing to 3.3 h.", "PBEsol+U single point, 4 runs (24 atoms, spin-polarised): from 10 s (24 k-points, light settings) to 18 s (36 k-points) on 4 vCPUs (AMD EPYC), summing to 53 s.", "PBEsol+U single point (24 atoms, 144 k-points, spin-polarised): 16 s on 16 vCPUs (AMD EPYC).", "PBEsol+U search for the lowest filling of the orbitals, 2 runs (24 atoms, 12 k-points, spin-polarised, light settings): 11 to 61 s each on 4 vCPUs (AMD EPYC).", "PBEsol+U relaxation (24 atoms, 36 k-points, spin-polarised, 6 steps): 15 s on 16 vCPUs (AMD EPYC).", "PBEsol+U single point with band energies, 4 runs (24 atoms, 144 k-points, spin-polarised): from 16 s (bands at 3 k-points) to 29 s (bands at 82 k-points) on 16 vCPUs (AMD EPYC), summing to 93 s.", "PBEsol+U DFPT permittivity and Born charges with their ground state (24 atoms, 36 k-points, spin-polarised): 2.5 min on 16 vCPUs (AMD EPYC).", "phonopy, phonon spectrum and thermal properties from given force constants (24 atoms): 6 s on 4 vCPUs (AMD EPYC).", "phonopy, phonon density of states from given force constants (24 atoms): 3 s on 4 vCPUs (AMD EPYC).", "phonopy, phonon dispersion from given force constants (24 atoms): 2 s on 4 vCPUs (AMD EPYC).", "Together these used 54 vCPU-hours."]}}